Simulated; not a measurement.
{"formula": "Pt8Zn", "space_group": "I4/mmm", "property": "relaxed structure and formation energy", "method": {"name": "r²SCAN", "program": "dft", "known_error": "On alloys and other crystals with few anions or none in our tests, it missed measured formation enthalpies by 0.05 eV per atom and volumes by 1.5% on average. Its competing phases and elements may have used any of our builds. Put on one zero, their energies agreed within 0.13 meV per atom in nine of ten, but about one magnetic run in fifty ended in another state."}, "notes": ["A learned potential took the relaxation's first steps, and DFT finished it. No distortion of lower symmetry was looked for, except any that an order of spins or orbitals brings, so the crystal may be unstable against one.", "The values with spin–orbit coupling rest on a further run, with no atom moved. All the others leave it out.", "The hull is built from a list of measured and predicted phases of these elements, in the same method. Most of those were relaxed by a learned potential and then loosely by DFT, which in a few left the potential's cell as it was.", "In our tests the cohesive energies of 22 transition metals missed by 0.4 eV per atom on average, and a compound carries its elements' errors in proportion.", "The states at the Fermi level are averaged over about 0.1 eV.", "A label such as Pt1 counts that element's sites, in the structure's order.", "The formation energy is relative to fcc Pt and hcp Zn.", "Our list of phases has no other structure of this formula, so none was compared."], "values": {"formation_energy_eV_per_atom": -0.177, "energy_above_hull_meV_per_atom": 10, "cohesive_energy_eV_per_atom": 5.39, "band_gap_eV": 0.0, "states_at_fermi_level_per_eV_per_atom": 0.86, "unenhanced_sommerfeld_coefficient_mJ_per_K2_per_mol_of_atoms": 2.04, "density_g_per_cm3": 19.93, "volume_Å3_per_atom": 15.06, "magnetic_order": "none", "formation_energy_with_spin_orbit_eV_per_atom": -0.169, "band_gap_with_spin_orbit_eV": 0.0, "states_at_fermi_level_with_spin_orbit_per_eV_per_atom": 0.98, "dimensions_of_bonding": 3, "is_polar": false, "nearest_neighbours_Å": {"Pt–Pt": 2.72, "Pt–Zn": 2.74}, "neighbours": {"Pt1": "10 Pt at 2.72 to 2.83 Å and 2 Zn at 2.74 Å [cuboctahedron]", "Pt2": "1 Zn at 2.74 Å and 11 Pt (4 at 2.76, 6 at 2.80 and 1 at 2.83 Å) [cuboctahedron]", "Zn": "12 Pt at 2.74 Å [cuboctahedron]"}, "shortest_distances_of_other_pairs_Å": {"Zn–Zn": 3.92}, "lowest_mixture_of_other_formulas": [{"formula": "Pt7Zn", "space_group": "Fm-3m", "share_of_atoms": 0.889, "formation_energy_eV_per_atom": -0.21, "structure_is_by_analogy": true}, {"formula": "Pt", "share_of_atoms": 0.111}], "energy_above_that_mixture_meV_per_atom": 10}, "structure": {"cell": {"a": 8.316, "c": 3.918}, "sites": [["Pt", "8h", 0.3366, 0.3366, 0], ["Pt", "8i", 0.3296, 0, 0], ["Zn", "2a", 0, 0, 0]], "relaxed_in": "r²SCAN", "before_relaxation": {"source": "a calculated one from the Open Quantum Materials Database", "space_group": "I4/mmm", "cell": {"a": 8.391, "c": 3.955}, "sites": [["Pt", "8h", 0.336, 0.336, 0], ["Pt", "8i", 0.3298, 0, 0], ["Zn", "2a", 0, 0, 0]]}}, "notes_on_the_results": {"notes": ["The relaxed crystal is itself among the listed phases, one from OQMD.", "No lower state came from starting with parallel or opposed spins."]}, "run_times": {"relaxation_and_ground_state": ["The learned potential PET-MAD, first guess at the structure, which DFT may not use (9 atoms): 12 s on 4 vCPUs (Intel Xeon).", "r²SCAN single point, 10 runs: from 7 s (9 atoms, 320 k-points, light settings) to 25 s (9 atoms, 320 k-points, spin-polarised, light settings) on 4 vCPUs, summing to 2.6 min.", "r²SCAN single point, 2 runs (spin-polarised, light settings): 11 s (18 atoms, 160 k-points) and 19 s (9 atoms, 320 k-points) on 16 vCPUs (AMD EPYC).", "r²SCAN relaxation (9 atoms, 320 k-points, 4 steps): 17 s on 4 vCPUs (Intel Xeon Platinum 8488C).", "r²SCAN single point with band energies (9 atoms, 320 k-points, bands at 159 k-points): 22 s on 4 vCPUs (Intel Xeon 6975P-C).", "r²SCAN single point with density of states (9 atoms, 192 k-points, 1,536-point k-mesh for the density of states): 11 s on 4 vCPUs (Intel Xeon 6975P-C).", "r²SCAN+SOC single point with density of states (9 atoms, 192 k-points, 1,536-point k-mesh for the density of states): 2.4 min on 4 vCPUs (Intel Xeon Platinum 8375C).", "Together these used 32 vCPU-minutes."]}}